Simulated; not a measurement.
{"property": "capture of carriers at a defect's level", "host": "α-Al₂O₃", "formula": "Al2O3", "space_group": "R-3c", "defect": "C on a site of O next to Ge on a site of Al", "symbol": "C_O–Ge_Al", "level": "(0/-1)", "series": ["Capture at the levels of C_O–Ge_Al in α-Al₂O₃", "Capture at the (0/-1) level of C_O in α-Al₂O₃, alone and with a neighbouring defect", "Capture at the (0/-1) level of Ge_Al in α-Al₂O₃, alone and with a neighbouring defect"], "method": "Every value is calculated by DFT, and not measured, in our plane-wave PAW DFT code. Each is under its method's name: the screened hybrid HSE06; DD-r²SCAN, which is r²SCAN with a share of 1/ε∞ = 0.322 of unscreened exact exchange; the middle-range hybrid HISS; or plain r²SCAN, whose gap is too narrow. The cell has 190 sites, on r²SCAN's lattice, with one mean-value k-point and smooth cutoffs centred on 510 eV (HSE06 and HISS) and 540 eV (DD-r²SCAN and r²SCAN). Each charge's start came from a search of many sites, shapes and spins in r²SCAN and HSE06, on an earlier build. HSE06 relaxed those starts. To find two states that a downhill path joins, one charge's structure is then given the other charge and relaxed. Each method relaxed both states at those spins, and followed each along the line through the minima, with closed shells kept unpolarised. Lower electronic states were searched for at both minima's structures, and not at the other points. The points take a looser SCF tolerance than the default, which moved a test's energy by under 0.2 meV. Where the carrier leaves its orbital on the defect, the difference of the two curves is extended as a straight line. Levels have Kumagai and Oba's correction (Phys. Rev. B 89, 195205), and count from that method's own band edges. The ions beyond the cell are added, as a second vibration that a point charge displaces, to the relaxation energies, Huang–Rhys factors, light, barriers and cross-sections. Cross-sections follow Alkauskas, Yan and Van de Walle (Phys. Rev. B 90, 075202), on each method's anharmonic curves. All take HSE06's electron–phonon coupling with the bands within 26 meV of the edge, uncorrected for the cell's charge, and a point charge's Sommerfeld factor at HSE06's harmonic mean mass. That analysis is by our own code. There is no spin–orbit coupling, dispersion term, vibrational entropy or narrowing of the gap by vibrations.", "lab_check": {"result": "This kind missed most of the marks that were set before it was compared with measurements. Only its levels passed. The figures are HSE06's, mostly for Si, Ge and GaN, and no gate oxide or silicon nitride was checked.", "levels": "Passed in HSE06 and DD-r²SCAN, and missed in the other two. 55 of 57 were found, and missed by 0.13 eV on average (10% of the gap), and by up to 0.67. DD-r²SCAN's missed by 0.13, HISS's by 0.18 and r²SCAN's by 0.28. Differences within a host missed by 0.14 eV, which is 90% of their mean size, though those over 0.2 eV had the right sign in 93% of pairs. The only three in oxides (Ga₂O₃ and ZnO) were all about 0.4 eV too shallow (34 to 71% of their depth). HSE06's gaps of GaN and AlN are 8% too narrow, and the other hybrids' 5 to 16% too wide. Oxides' gaps may be further off.", "relaxation_energies": "Missed. 20 were too large by 0.17 eV on average (53% of the measured mean), as an offset and not a factor, and the other hybrids' were larger still. In GaN about 0.07 eV of that comes from how the measured ones are defined. Changes within a host were good to 28%, and those over 0.1 eV had the right sign in 96% of pairs. Ten phonon energies were 37% too low, largely as they leave out the ions beyond the cell.", "light": "Missed. All 16 energies were too low, by 0.45 eV on average (17%; DD-r²SCAN's missed by 12% and HISS's by 11%) and by up to 1.3 in ZnO, though changes over 0.2 eV within a host all had the right sign. Ten widths in GaN were within 11% on average, but their order was unreliable.", "cross_sections": "Missed badly. 30 of 44 got a value. The 16 that release under three times their relaxation energy were off by a median factor of 10, and by up to 10⁵. The other 14 were off by a median factor of about 6,000, and by up to 10¹⁰ or more, nearly all too low, as were all 7 at attractive centres.", "barriers": "Missed. The cross-sections' own had a value for only 11, which missed by 0.02 eV on average, or as much as their size. Of the 16 classical barriers on the curves, 8 were under 0.1 eV, and the rest were 0.12 to 2.3 eV. So a high barrier or a small cross-section here doesn't show that the real capture is slow."}, "known_error": "A random sample, of 69 levels of 25 defects, was repeated in HSE06 in a cell about twice as large, at one k-point. In gaps over 2 eV the levels moved by 0.3% of the gap on average, the relaxation energies by 1.5% of their mean and the barriers by 5% of theirs. In narrower gaps those were 1.3%, 7% and 27%, the last mostly in a few cases. Cross-sections typically moved under twofold, but at worst by over 10⁵ (in Ge). By the later, fuller set of those repeats, about one in nine distances between the minima, and one in seven Huang–Rhys factors, moved by 10% or more. Searching 26 crossings in all coordinates changed their barriers by about 20% of their mean, and lowered 5 by over 0.1 eV. In a small cell, VASP's HSE06 repeated 172 sums of the two relaxation energies to 0.3% of their mean in the wider gaps, and to 0.5% in the narrower. In one more it ended in another electronic state, and was 55% higher. A barrier that rests on an extended curve is rough. Searching 61 defects again, with three times the random moves, found a lower state at 7 of their 183 stable charges (4%).", "definitions": "Q is the mass-weighted distance along the straight line from the higher charge's minimum (x = 0) to the lower's (x = 1). A charge's relaxation energy is its energy at the other's structure above its own minimum. Its phonon energy is from the cell's curvature along Q about that minimum, and its Huang–Rhys factor counts the phonons in its relaxation. A barrier on the curves is the least classical energy at which the two states meet, with the carrier at its band's edge. Tunnelling or a crossing off the line can make a real activation energy far lower, and a repulsive centre's field adds to it. Marcus's is (released − λ)²/4λ, for the mean relaxation energy λ, where the two are within twofold. A capture is inverted if it releases more than the final charge's relaxation energy. Light's energies are vertical ones, between the level and that band's edge. They're given where they lie in the gap and both charges keep the carrier on the defect, and don't show that it glows. A width is at half height, for a Gaussian. It takes one vibration along the line for all those in the cell, and so is narrower than they would give wherever soft and stiff ones both take part. A cross-section is for direct capture by many phonons alone, into one final structure, and is the coefficient over √(3kT/m), with the density-of-states mass. It leaves out capture through excited or hydrogen-like states, other vibrations, Auger capture and light, so a real one can be far larger. The carrier is taken to be in its band, though many oxides trap holes by themselves. A host's atom between the sites, with an empty site beside it, has sometimes just swung aside by about 1 Å, with its bonds whole. A small v is a vacancy.", "band_gap_eV": {"HSE06": 8.11, "DD-r²SCAN": 10.15, "HISS": 9.45, "r²SCAN": 7.15}, "level_above_valence_band_eV": {"HSE06": 4.42, "DD-r²SCAN": 5.65, "HISS": 5.17, "r²SCAN": 3.7}, "distance_between_the_minima_u½Å": {"HSE06": 1.54, "DD-r²SCAN": 1.59, "HISS": 1.6, "r²SCAN": 1.54}, "longest_move_of_an_atom_Å": {"HSE06": 0.12, "DD-r²SCAN": 0.13, "HISS": 0.13, "r²SCAN": 0.12}, "part_of_each_relaxation_energy_from_ions_beyond_the_cell_eV": 0.39, "states": [{"charge": 0, "net_spin_μB": 1, "structure_in_HSE06": "One Ge lies on a 6-fold site of Al, with 1 C at 1.83 Å and 5 O at 1.88 to 2.09 Å. One C lies on a 4-fold site of O, with 1 Ge at 1.83 Å and 3 Al at 1.91 to 2.03 Å. Those two atoms are 1.83 Å apart.", "relaxation_energy_eV": {"HSE06": 1.31, "DD-r²SCAN": 1.39, "HISS": 1.4, "r²SCAN": 1.29}, "phonon_energy_meV": {"HSE06": 57, "DD-r²SCAN": 58, "HISS": 58, "r²SCAN": 56}, "Huang_Rhys_factor": {"HSE06": 20.0, "DD-r²SCAN": 21.0, "HISS": 21.0, "r²SCAN": 20.0}}, {"charge": -1, "net_spin_μB": 0, "structure_in_HSE06": "One Ge lies on a 6-fold site of Al, with 1 C at 1.78 Å and 5 O at 1.89 to 2.15 Å. One C lies on a 4-fold site of O, with 1 Ge at 1.78 Å and 3 Al at 1.86 to 1.93 Å. Those two atoms are 1.78 Å apart.", "relaxation_energy_eV": {"HSE06": 1.32, "DD-r²SCAN": 1.39, "HISS": 1.39, "r²SCAN": 1.3}, "phonon_energy_meV": {"HSE06": 57, "DD-r²SCAN": 57, "HISS": 57, "r²SCAN": 57}, "Huang_Rhys_factor": {"HSE06": 20.0, "DD-r²SCAN": 21.0, "HISS": 21.0, "r²SCAN": 20.0}}], "electron_capture": {"reaction": "C_O–Ge_Al(0) + e⁻ → C_O–Ge_Al(-1)", "centre": "neutral", "energy_released_eV": {"HSE06": 3.7, "DD-r²SCAN": 4.5, "HISS": 4.28, "r²SCAN": 3.45}, "Marcus's_barrier_eV": {"HSE06": 1.08, "DD-r²SCAN": 1.74, "HISS": 1.49, "r²SCAN": 0.89}, "emitted_light_eV": {"HSE06": 2.38, "DD-r²SCAN": 3.11, "HISS": 2.89, "r²SCAN": 2.15}, "its_width_at_0_K_eV": {"HSE06": 0.72, "DD-r²SCAN": 0.74, "HISS": 0.74, "r²SCAN": 0.72}, "absorbed_light_that_frees_the_carrier_eV": {"HSE06": 5.01, "DD-r²SCAN": 5.89, "HISS": 5.67, "r²SCAN": 4.74}, "direct_multiphonon_cross_section_at_300_K_cm²": {"HSE06": 1.8e-23, "DD-r²SCAN": "under 1e-24", "HISS": "under 1e-24", "r²SCAN": 2.9e-22}, "in_HSE06": {"coupling_eV_per_u½Å": 0.017, "coupling_taken_at": "C_O–Ge_Al(-1)", "Sommerfeld_factor_at_300_K": 1.0, "coefficient_at_300_K_cm³_per_s": 3.5e-16, "cross_section_cm²": {"150 K": 7.8e-24, "450 K": 9.3e-23}, "its_activation_energy_near_300_K_eV": 0.07}}, "hole_capture": {"reaction": "C_O–Ge_Al(-1) + h⁺ → C_O–Ge_Al(0)", "centre": "attractive", "energy_released_eV": {"HSE06": 4.42, "DD-r²SCAN": 5.65, "HISS": 5.17, "r²SCAN": 3.7}, "barrier_on_the_curves_eV": {"DD-r²SCAN": "over 2.5", "HISS": "over 2.5"}, "Marcus's_barrier_eV": {"HSE06": 1.83, "DD-r²SCAN": "over 2.5", "HISS": "over 2.5", "r²SCAN": 1.12}, "emitted_light_eV": {"HSE06": 3.1, "DD-r²SCAN": 4.26, "HISS": 3.77, "r²SCAN": 2.41}, "its_width_at_0_K_eV": {"HSE06": 0.72, "DD-r²SCAN": 0.74, "HISS": 0.74, "r²SCAN": 0.71}, "absorbed_light_that_frees_the_carrier_eV": {"HSE06": 5.73, "DD-r²SCAN": 7.04, "HISS": 6.56, "r²SCAN": 5.0}, "doubts_on_the_cross_section": "In HSE06 the capture releases over three times its relaxation energy, where one vibration gives far too little, and other routes usually take over. An attractive centre often captures much faster through its hydrogen-like states.", "direct_multiphonon_cross_section_at_300_K_cm²": {"HSE06": "under 1e-24", "DD-r²SCAN": "under 1e-24", "HISS": "under 1e-24", "r²SCAN": 2.3e-23}, "in_HSE06": {"coupling_eV_per_u½Å": 0.0049, "coupling_taken_at": "C_O–Ge_Al(0)", "Sommerfeld_factor_at_300_K": 15.0}}, "agreement_between_methods": {"the_level_lies": {"in the gap's upper half": "HSE06, DD-r²SCAN, HISS and r²SCAN"}, "the_lower_barrier_on_the_curves_is": {"the electron's": "HSE06, DD-r²SCAN, HISS and r²SCAN"}, "the_electron's_capture_is": {"inverted": "HSE06, DD-r²SCAN, HISS and r²SCAN"}, "the_hole's_capture_is": {"inverted": "HSE06, DD-r²SCAN, HISS and r²SCAN"}, "range_of_λ_among_the_hybrids_as_percent_of_its_mean": 6}, "atoms_in_HSE06": {"orbital_that_takes_the_carrier": "By Löwdin's projections at x = 0.5 and one k-point, which can make like atoms differ, it has 67% on C1 (mostly p), and 0% on the half of the atoms that is furthest from the defect.", "bonds_and_near_distances_that_change_most_Å_from_0_to_-1": ["O4–Ge1 2.028 → 2.130", "Al3–C1 2.027 → 1.927", "O3–Ge1 1.957 → 2.056", "Al4–O8 1.989 → 1.905", "Al2–O6 1.965 → 2.049", "Al2–C1 2.005 → 1.925"], "columns": "atom | place at x = 0, in Å from the defect's middle | move to x = 1, in Å | moments at x = 0 and 1, in μB | Bader charges likewise", "nearest_atoms": ["Ge1 | -0.37 0.74 0.39 | 0.01 -0.07 -0.10 | 0.06 0.00 | 2.31 2.16", "C1 | 0.37 -0.74 -0.39 | -0.01 -0.06 -0.01 | 0.58 0.00 | -1.90 -2.41", "O1 | 0.54 2.18 -0.40 | 0.01 0.01 -0.01 | 0.00 0.00 | -1.60 -1.60", "O2 | -2.08 0.84 -0.40 | -0.04 0.01 -0.01 | 0.01 0.00 | -1.60 -1.61", "Al1 | 2.05 -0.64 -1.30 | -0.04 -0.02 0.07 | 0.04 0.00 | 2.55 2.54", "Al2 | -0.45 -2.04 0.90 | 0.06 0.03 0.01 | 0.05 0.00 | 2.56 2.55", "Al3 | -0.34 -2.08 -1.73 | -0.01 0.08 0.01 | 0.06 0.00 | 2.57 2.56", "O4 | 1.09 0.77 1.80 | 0.02 0.01 0.03 | 0.02 0.00 | -1.64 -1.66", "O5 | -1.16 -0.55 1.83 | -0.01 -0.01 0.02 | 0.00 0.00 | -1.65 -1.67", "O6 | -1.91 -2.08 -0.41 | -0.03 0.00 -0.01 | 0.01 0.00 | -1.73 -1.73", "O7 | 1.25 -2.15 1.74 | 0.03 -0.05 0.07 | 0.04 0.00 | -1.72 -1.74", "O8 | -1.30 -0.67 -2.56 | -0.06 0.01 -0.07 | 0.04 0.00 | -1.72 -1.74", "Al4 | -2.76 -0.66 -3.91 | -0.01 0.01 -0.01 | 0.00 0.00 | 2.59 2.59"]}, "curves_in_HSE06": {"columns": "x | Q in u½Å | the cell's energy in eV above its own minimum, of C_O–Ge_Al(0) | of C_O–Ge_Al(-1). Brackets mark a point that the curve leaves out, as one charge's electrons are changing their state there or before it, and a dash one that wasn't obtained.", "points": ["-1.67 | -2.57 | 2.601 | 6.396", "-1.23 | -1.89 | 1.401 | 4.493", "-0.80 | -1.24 | 0.601 | 2.970", "-0.39 | -0.60 | 0.141 | 1.770", "0.00 | 0.00 | 0.000 | 0.922", "0.25 | 0.39 | 0.058 | 0.520", "0.50 | 0.77 | 0.231 | 0.232", "0.75 | 1.16 | 0.518 | 0.058", "1.00 | 1.54 | 0.920 | 0.000", "1.39 | 2.14 | 1.770 | 0.141", "1.80 | 2.77 | 2.964 | 0.603", "2.22 | 3.42 | 4.472 | 1.403", "2.66 | 4.09 | 6.328 | 2.603"]}, "host_crystal": {"primitive_cell_Å": ["-4.7596 0.0000 0.0000", "2.3798 -4.1219 0.0000", "-2.3798 1.3740 4.3321"], "supercell_matrix": [[-2, -3, -1], [0, 2, -1], [3, 0, -1]], "nearest_image_Å": 12.7, "means_over_directions_in_r²SCAN": {"optical_permittivity": 3.1, "static_permittivity": 10.1, "mean_longitudinal_optical_phonon_meV": 108}, "masses_of_one_band_and_valley_in_HSE06": {"electron": {"density_of_states": 0.38, "harmonic_mean": 0.38}, "hole": {"density_of_states": 2.1, "harmonic_mean": 0.9}}}, "run_times": ["HSE06 relaxation and search for lower electronic states in our DFT code, 3 runs (190 atoms): 19 to 23 s each on one H100.", "HSE06 in our DFT code: both charges' relaxations, the points of both curves, and the searches for lower electronic states (190 atoms): 144 s on one H100.", "HSE06 relaxation of the perfect supercell, and band edges in the primitive cell, in our DFT code (190 atoms): 22 s on one H200.", "HSE06 electron–phonon couplings with the band edges in our DFT code (190 atoms): 109 s on one H100.", "DD-r²SCAN in our DFT code: both charges' relaxations, the points of both curves, and the searches for lower electronic states (190 atoms): 201 s on one H100.", "DD-r²SCAN relaxation of the perfect supercell, and band edges in the primitive cell, in our DFT code (190 atoms): 14 s on one H200.", "HISS in our DFT code: both charges' relaxations, the points of both curves, and the searches for lower electronic states (190 atoms): 206 s on one H100.", "HISS relaxation of the perfect supercell, and band edges in the primitive cell, in our DFT code (190 atoms): 28 s on one H200.", "r²SCAN in our DFT code: both charges' relaxations, the points of both curves, and the searches for lower electronic states (190 atoms): 606 s on 32 vCPUs (Intel Xeon 6975P-C).", "r²SCAN relaxation of the perfect supercell, and band edges in the primitive cell, in our DFT code (190 atoms): 12 s on 32 vCPUs (AMD EPYC)."]}